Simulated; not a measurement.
{"formula": "LiBa2OsN4", "space_group": "P2_1/m", "property": "relaxed structure and formation energy", "method": {"name": "r²SCAN", "program": "dft", "known_error": "On compounds other than oxides and halides in our tests, it missed measured formation enthalpies by 0.06 eV per atom and volumes by 1.6% on average. Its competing phases and elements may have used any of our builds. Put on one zero, their energies agreed within 0.13 meV per atom in nine of ten, but about one magnetic run in fifty ended in another state."}, "notes": ["A learned potential took the relaxation's first steps, and DFT finished it. No distortion of lower symmetry was looked for, except any that an order of spins or orbitals brings, so the crystal may be unstable against one.", "The values with spin–orbit coupling rest on a further run, with no atom moved and the spins started along c. All the others leave it out.", "The hull is built from a list of measured and predicted phases of these elements, in the same method. Most of those were relaxed by a learned potential and then loosely by DFT, which in a few left the potential's cell as it was.", "In our tests the cohesive energies of 22 transition metals missed by 0.4 eV per atom on average, and a compound carries its elements' errors in proportion.", "The states at the Fermi level are averaged over about 0.1 eV.", "A label such as Ba1 counts that element's sites, in the structure's order.", "The formation energy is relative to bcc Li, bcc Ba, hcp Os and N₂ molecules.", "Our list of phases has no other structure of this formula, so none was compared."], "caution": "Some of these results are doubtful; see the notes after them.", "structure": {"cell": {"a": 6.547, "b": 5.96, "c": 7.501, "beta": 109.95}, "sites": [["Li", "2e", 0.1484, 0.25, 0.3625], ["Ba", "2e", 0.6912, 0.25, 0.4196], ["Ba", "2e", 0.7655, 0.25, 0.9419], ["Os", "2e", 0.212, 0.25, 0.7901], ["N", "2e", 0.3751, 0.25, 0.037], ["N", "2e", 0.378, 0.25, 0.6337], ["N", "4f", 0.0365, 0.0053, 0.7374]], "relaxed_in": "r²SCAN", "before_relaxation": {"source": "a guess, made by putting other elements into another crystal's structure, and relaxing or resizing it with learned potentials", "space_group": "P2_1/m", "cell": {"a": 6.492, "b": 5.961, "c": 7.443, "beta": 109}, "sites": [["Li", "2e", 0.1578, 0.25, 0.3582], ["Ba", "2e", 0.6919, 0.25, 0.4216], ["Ba", "2e", 0.7609, 0.25, 0.9417], ["Os", "2e", 0.2062, 0.25, 0.7876], ["N", "2e", 0.3684, 0.25, 0.0347], ["N", "2e", 0.3788, 0.25, 0.6332], ["N", "4f", 0.0302, 0.0076, 0.735]]}}, "values": {"formation_energy_eV_per_atom": -0.672, "energy_above_hull_meV_per_atom": 0, "cohesive_energy_eV_per_atom": 4.79, "band_gap_eV": 0.0, "states_at_fermi_level_per_eV_per_atom": 0.3, "unenhanced_sommerfeld_coefficient_mJ_per_K2_per_mol_of_atoms": 0.71, "density_g_per_cm3": 6.37, "volume_Å3_per_atom": 17.2, "magnetic_order": "antiferromagnetic", "kind_of_order_is_decided_in_this_method": true, "net_moment_μB_per_formula_unit": 0.0, "formation_energy_with_spin_orbit_eV_per_atom": -0.672, "band_gap_with_spin_orbit_eV": 0.0, "states_at_fermi_level_with_spin_orbit_per_eV_per_atom": 0.29, "dimensions_of_bonding": 3, "is_polar": false, "nearest_neighbours_Å": {"Os–N": 1.79, "Li–N": 1.93, "Ba–N": 2.77}, "neighbours": {"Li": "3 N (2 at 1.93 and 1 at 2.08 Å) [LiN₃, with angles of 104 and 122°]", "Ba1 and Ba2": "8 N at 2.77 to 3.14 Å", "Os": "4 N (1 at 1.79, 2 at 1.81 and 1 at 1.85 Å) [OsN₄ tetrahedron]", "N1": "1 Os at 1.79 Å and 4 Ba (1 at 2.88, 1 at 2.91 and 2 at 3.14 Å)", "N2 and N3": "1 Os at 1.81 to 1.85 Å, 1 Li at 1.93 to 2.08 Å and 4 Ba at 2.77 to 3.08 Å"}, "shortest_distances_of_other_pairs_Å": {"Li–Os": 3.09, "Li–Ba": 3.16, "Ba–Os": 3.41, "Ba–Ba": 3.78}, "lowest_mixture_of_other_formulas": [{"formula": "Ba2OsN4", "space_group": "C2/m", "share_of_atoms": 0.535, "formation_energy_eV_per_atom": -0.68, "structure_is_from": "our own calculations"}, {"formula": "Li6OsN4", "space_group": "P4_2/nmc", "share_of_atoms": 0.229, "formation_energy_eV_per_atom": -0.513, "structure_is_from": "the Materials Project"}, {"formula": "Ba3OsN3", "space_group": "P6_3/m", "share_of_atoms": 0.194, "formation_energy_eV_per_atom": -0.702, "structure_is_from": "the Materials Project"}, {"formula": "BaN2", "space_group": "C2/c", "share_of_atoms": 0.042, "formation_energy_eV_per_atom": -0.68, "structure_is_from": "the Materials Project"}], "energy_above_that_mixture_meV_per_atom": -26}, "notes_on_the_results": {"notes": ["Through its 3 N, Li shares edges with 4 Ba, and corners with 4 Ba and 3 Os. Through its 8 N, Ba1 shares faces with 2 Ba, edges with 3 Li, 6 Ba and 3 Os, and corners with 1 Li, 6 Ba and 2 Os. Through its 8 N, Ba2 shares faces with 2 Ba, edges with 1 Li, 6 Ba and 4 Os, and corners with 3 Li and 6 Ba. Through its 4 N, Os shares edges with 7 Ba, and corners with 3 Li and 2 Ba.", "The relaxed crystal is itself among the listed phases, one built by analogy with a form of LiBa₂ReN₄.", "Only some starts reach its moments, and DFT often gives such a metal moments that the real one lacks, so this one's may not be real."]}, "run_times": {"relaxation_and_ground_state": ["The learned potential PET-MAD, first guess at the structure, which DFT may not use (16 atoms): 14 s on 4 vCPUs (Intel Xeon).", "r²SCAN single point, 2 runs (16 atoms): 12 s (120 k-points, light settings) and 19 s (36 k-points, spin-polarised) on 4 vCPUs (AMD EPYC).", "r²SCAN single point, 22 runs: from 7 s (16 atoms, 120 k-points, spin-polarised, light settings) to 48 s (32 atoms, 168 k-points, spin-polarised) on 16 vCPUs (AMD EPYC), summing to 6.8 min.", "r²SCAN relaxation, 3 runs: from 15 s (16 atoms, 150 k-points, 5 steps) to 35 s (32 atoms, 80 k-points, spin-polarised, 5 steps) on 16 vCPUs (AMD EPYC), summing to 81 s.", "r²SCAN single point with band energies (32 atoms, 168 k-points, bands at 148 k-points, spin-polarised): 2.1 min on 16 vCPUs (AMD EPYC).", "r²SCAN single point with density of states (32 atoms, 36 k-points, 288-point k-mesh for the density of states, spin-polarised): 65 s on 16 vCPUs (AMD EPYC).", "r²SCAN+SOC single point with density of states (32 atoms, 36 k-points, 288-point k-mesh for the density of states): 2.3 min on 16 vCPUs (AMD EPYC).", "Together these used 3.7 vCPU-hours."]}}